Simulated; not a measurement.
{"formula": "Pd2AuGa4", "space_group": "C2/m", "property": "relaxed structure and formation energy", "method": {"name": "r²SCAN", "program": "dft", "known_error": "On alloys and other crystals with few anions or none in our tests, it missed measured formation enthalpies by 0.05 eV per atom and volumes by 1.5% on average. Its competing phases and elements may have used any of our builds. Put on one zero, their energies agreed within 0.13 meV per atom in nine of ten, but about one magnetic run in fifty ended in another state."}, "notes": ["A learned potential took the relaxation's first steps, and DFT finished it. No distortion of lower symmetry was looked for, except any that an order of spins or orbitals brings, so the crystal may be unstable against one.", "The values with spin–orbit coupling rest on a further run, with no atom moved. All the others leave it out.", "The hull is built from a list of measured and predicted phases of these elements, in the same method. Most of those were relaxed by a learned potential and then loosely by DFT, which in a few left the potential's cell as it was.", "In our tests the cohesive energies of 22 transition metals missed by 0.4 eV per atom on average, and a compound carries its elements' errors in proportion.", "The states at the Fermi level are averaged over about 0.1 eV.", "A label such as Ga1 counts that element's sites, in the structure's order.", "The formation energy is relative to fcc Pd (ferromagnetic in r²SCAN, unlike the real metal; the moments lower that metal by about 10 meV per Pd atom), fcc Au and α-Ga.", "Our list of phases has no other structure of this formula, so none was compared."], "structure": {"cell": {"a": 7.268, "b": 3.583, "c": 9.557, "beta": 103.63}, "sites": [["Pd", "4i", 0.0935, 0, 0.2964], ["Au", "2a", 0, 0, 0], ["Ga", "4i", 0.1781, 0, 0.5792], ["Ga", "4i", 0.3572, 0, 0.156]], "relaxed_in": "r²SCAN", "before_relaxation": {"source": "a calculated one from the Alexandria database", "space_group": "C2/m", "cell": {"a": 7.163, "b": 3.736, "c": 9.705, "beta": 103.84}, "sites": [["Pd", "4i", 0.0949, 0, 0.296], ["Au", "2a", 0, 0, 0], ["Ga", "4i", 0.1833, 0, 0.5801], ["Ga", "4i", 0.3659, 0, 0.1556]]}}, "values": {"formation_energy_eV_per_atom": -0.4, "energy_above_hull_meV_per_atom": 71, "cohesive_energy_eV_per_atom": 3.68, "band_gap_eV": 0.0, "states_at_fermi_level_per_eV_per_atom": 0.32, "unenhanced_sommerfeld_coefficient_mJ_per_K2_per_mol_of_atoms": 0.76, "density_g_per_cm3": 9.46, "volume_Å3_per_atom": 17.27, "magnetic_order": "none", "formation_energy_with_spin_orbit_eV_per_atom": -0.404, "band_gap_with_spin_orbit_eV": 0.0, "states_at_fermi_level_with_spin_orbit_per_eV_per_atom": 0.32, "dimensions_of_bonding": 3, "is_polar": false, "nearest_neighbours_Å": {"Pd–Ga": 2.53, "Au–Ga": 2.67}, "neighbours": {"Pd": "7 Ga at 2.53 to 2.63 Å and 1 Au at 2.75 Å", "Au": "6 Ga (2 at 2.67 and 4 at 2.69 Å) and 2 Pd at 2.75 Å", "Ga1": "4 Pd (1 at 2.53, 2 at 2.54 and 1 at 2.63 Å) and 5 Ga (1 at 2.67, 2 at 2.71 and 2 at 3.16 Å)", "Ga2": "3 Pd (1 at 2.59 and 2 at 2.62 Å), 3 Au (1 at 2.67 and 2 at 2.69 Å) and 2 Ga at 3.16 Å"}, "shortest_distances_of_other_pairs_Å": {"Pd–Pd": 3.58, "Au–Au": 3.58}, "lowest_mixture_of_other_formulas": [{"formula": "PdGa", "space_group": "P2_13", "share_of_atoms": 0.571, "formation_energy_eV_per_atom": -0.656, "structure_is_from": "the Materials Project"}, {"formula": "AuGa2", "space_group": "Fm-3m", "share_of_atoms": 0.429, "formation_energy_eV_per_atom": -0.225, "structure_is_from": "the Materials Project"}], "energy_above_that_mixture_meV_per_atom": 71}, "notes_on_the_results": {"notes": ["Without a learned potential's first steps, DFT ends in a similar structure, which isn't clearly lower.", "No lower state came from starting with parallel spins."]}, "run_times": {"relaxation_and_ground_state": ["The learned potential PET-MAD, first guess at the structure, which DFT may not use (7 atoms): 12 s on 4 vCPUs (AMD EPYC).", "r²SCAN single point, 8 runs (7 atoms): from 11 s (72 k-points, spin-polarised) to 39 s (288 k-points, spin-polarised, light settings) on 4 vCPUs (Intel Xeon), summing to 3.5 min.", "r²SCAN single point, 2 runs (7 atoms, 784 k-points): 11 to 17 s each on 16 vCPUs (Intel Xeon).", "r²SCAN relaxation, 4 runs (7 atoms): from 8 s (300 k-points, 6 steps) to 24 s (784 k-points, 6 steps) on 16 vCPUs, summing to 74 s.", "r²SCAN relaxation (7 atoms, 120 k-points, 5 steps): 24 s on 4 vCPUs (Intel Xeon).", "r²SCAN single point with band energies (7 atoms, 405 k-points, bands at 528 k-points): 18 s on 16 vCPUs (Intel Xeon).", "r²SCAN single point with density of states (7 atoms, 144 k-points, 1,152-point k-mesh for the density of states): 20 s on 16 vCPUs (Intel Xeon).", "r²SCAN+SOC single point with density of states (7 atoms, 144 k-points, 1,152-point k-mesh for the density of states): 20 s on 16 vCPUs (AMD EPYC).", "Together these used 59 vCPU-minutes."]}}